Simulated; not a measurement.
{"formula": "IrSn4", "space_group": "P3_121", "property": "orbital make-up of the electronic states", "method": {"name": "r²SCAN, with Löwdin's projections of the states", "program": "our DFT code", "known_error": "In our tests on 61 crystals, our DFT code and VASP agreed within 0.05 eV on a centre and 1 point on a share nine times in ten, but another choice of orbitals often changes a share by 10 to 60% of itself, and typically moves a centre by 0.1 eV, or by 0.3 for an early metal's d and 0.7 for a metal's p."}, "notes": ["Our DFT code projects the states on free atoms' orbitals, made orthogonal by Löwdin's method, and our own script averages over energy, so counts and shares are approximate.", "A shell's centre is the mean energy of the middle 80% of its filled states, over all its element's atoms, and its marks are the means around their 10% and 90% points. Its count includes its share of the bonds, so a formally empty shell has one too.", "Energies are from the Fermi level, and states are counted down to −12 eV, or −17 for Sn 5s and Sn 5p. A shell may have gaps between its marks, so its centre is a mean and needn't be a level. Weight in a distant band can pull a mark far out, and the centre too.", "Densities of states are of both spins, and are converged to about 5%, except beside narrow peaks and in dips. Those at the Fermi level are averaged over about 0.1 eV, so beside a steep edge they take in its tail.", "The rest of the states lies in shells that aren't named, such as most elements' outer s, or in no orbital, as between the atoms. Most metals' empty p shells aren't projected on, so their neighbours' counts and shares take in part of that weight.", "These states are calculated without spin–orbit coupling, which would split Ir 5d and Sn 5p.", "The remaining notes are on the crystal's structure and ground state.", "r²SCAN puts grey tin, the reference for Sn, about 0.1 eV per atom too far below white tin, the metal (against the real difference in Mehl et al., arXiv:2010.07168). So a metal's formation energy can be about 0.1 eV too high for each Sn atom, as our fit to measured intermetallics also finds, with a wide scatter. That changes its energy above the hull only where elemental Sn is a competing phase."], "structure": {"cell": {"a": 6.848, "c": 8.618}, "sites": [["Ir", "3a", 0.3117, 0, "1/3"], ["Sn", "3b", 0.0842, 0, "5/6"], ["Sn", "3b", 0.629, 0, "5/6"], ["Sn", "6c", 0.234, 0.4951, 0.9345]], "relaxed_in": "r²SCAN", "starting_structure": "a calculated one from the Materials Cloud three-dimensional crystals database, as copied in the data set Massive Atomic Diversity"}, "values": {"filled_shells": {"Ir 5d": {"electrons_per_atom": 8.1, "centre_eV": -3.07, "lower_mark_eV": -5.2, "upper_mark_eV": -1.5}, "Sn 5s": {"electrons_per_atom": 1.5, "centre_eV": -7.21, "lower_mark_eV": -10.5, "upper_mark_eV": -2.3}, "Sn 5p": {"electrons_per_atom": 2.5, "centre_eV": -3.65, "lower_mark_eV": -8.6, "upper_mark_eV": -0.8}}, "states_at_the_fermi_level_per_eV_per_atom": 0.25, "mean_states_per_eV_per_atom_in_ranges_from_the_fermi_level": {"−1.5 to 0 eV": 0.44, "−0.3 to 0 eV": 0.24, "0 to 0.3 eV": 0.21, "0 to 1.5 eV": 0.33}, "shares_at_the_fermi_level_percent": {"Sn 5p": 61, "Sn 5s": 19, "Ir 5d": 15, "the rest": 4}, "states_at_the_fermi_level_per_eV_per_atom_of_its_element": {"Ir 5d": 0.19, "Sn 5s": 0.061, "Sn 5p": 0.19}}, "ground_state": {"method": "r²SCAN", "program": "our DFT code", "energy_above_hull_meV_per_atom": 13, "magnetic_order": "none"}, "notes_on_the_results": {"notes": ["Within 1.5 eV of the Fermi level the density of states, per eV and atom and averaged over about 0.1 eV, is highest (0.73) at the lower end of that range. Within 1.5 eV of the Fermi level it is lowest (0.093) at +0.35 eV."]}, "run_times": {"this_property": ["Our DFT code, r²SCAN single point with density of states (15 atoms, 144 k-points, 968-point k-mesh for the density of states): 70 s on 16 vCPUs (AMD EPYC)."]}}